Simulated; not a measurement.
{"material": "amorphous Ta₄₀Si₃₉Hf₂₁ oxide", "nominal_atomic_percent": {"Hf": 6.56, "O": 68.75, "Si": 12.19, "Ta": 12.5}, "how_its_cells_were_made": "The learned potential PET-MAD-S 1.6 cooled 6 melts of about 99 atoms (starting temperature 4300 to 4500 K) at 95 to 99 K/ps, with its pressure corrected to DFT's, to 45% of their starting temperature, and then to 300 K in a few ps. VASP, in r²SCAN+rVV10 without spin, then relaxed each glass's atoms and volume at 0 K. Springs kept the hot anions from pairing. So fast a quench leaves more disorder than a real glass has, and the composition may really crystallise or unmix.", "cell": "Number 4 of 6. One cell's values scatter about the glass's.", "atoms_in_the_cell": {"Hf": 7, "O": 68, "Si": 12, "Ta": 12}, "structure": {"method": "A learned potential's quench, last relaxed in r²SCAN+rVV10 by our DFT code.", "cubic_cell_side_angstrom": 11.262, "positions_angstrom": {"Hf": [[10.61, 10.66, 4.97], [5.53, 10.32, 11.19], [3.37, 9.56, 2.49], [2.35, 0.75, 0.79], [10.32, 1.7, 2.36], [5.64, 9.17, 8.16], [2.76, 10.91, 8.53]], "O": [[7.75, 2.75, 0.09], [8.17, 4.72, 9.62], [6.46, 10.0, 6.62], [8.9, 9.87, 5.54], [7.34, 7.54, 2.25], [2.63, 7.08, 9.81], [10.64, 1.24, 8.82], [6.61, 3.37, 4.94], [5.48, 2.8, 9.95], [0.55, 6.39, 5.18], [9.19, 2.45, 4.0], [6.44, 5.49, 7.36], [6.2, 5.56, 3.47], [3.86, 0.28, 3.15], [7.46, 8.18, 8.34], [4.06, 3.57, 7.83], [2.04, 7.74, 3.35], [7.59, 10.06, 1.55], [1.77, 9.26, 8.55], [3.36, 4.86, 0.07], [0.51, 3.7, 6.88], [6.97, 10.13, 9.75], [2.35, 2.33, 2.37], [9.73, 6.05, 0.01], [0.03, 8.92, 4.44], [9.34, 1.05, 6.48], [9.98, 3.5, 1.62], [4.05, 9.19, 4.34], [2.17, 8.29, 5.89], [10.52, 3.58, 10.28], [2.64, 2.5, 5.21], [9.78, 5.64, 7.11], [0.5, 1.76, 0.62], [4.39, 3.64, 3.49], [0.46, 8.34, 10.51], [3.56, 10.43, 0.55], [1.81, 0.56, 10.1], [5.88, 0.89, 0.45], [2.2, 10.83, 5.2], [5.41, 3.41, 1.22], [5.44, 6.25, 0.99], [3.32, 2.45, 0.12], [9.07, 8.59, 10.45], [7.16, 0.6, 4.99], [7.76, 5.11, 1.39], [0.02, 10.81, 6.86], [9.57, 0.48, 0.91], [5.32, 9.21, 1.81], [8.2, 3.26, 7.08], [3.88, 10.02, 6.99], [1.7, 10.82, 2.34], [4.67, 5.17, 5.51], [0.36, 1.12, 3.91], [4.62, 5.47, 9.38], [0.49, 6.85, 1.48], [0.55, 6.9, 8.27], [9.46, 11.12, 3.25], [6.82, 9.42, 4.05], [4.62, 7.49, 7.48], [2.33, 1.34, 7.55], [5.14, 8.25, 10.29], [2.51, 5.26, 2.39], [4.54, 10.64, 9.35], [3.08, 7.59, 1.15], [2.45, 5.31, 7.08], [9.21, 10.34, 8.46], [1.93, 3.27, 9.26], [9.99, 9.07, 1.69]], "Si": [[8.27, 9.26, 9.23], [9.16, 10.46, 1.78], [10.07, 0.2, 7.69], [3.18, 9.56, 5.62], [1.14, 7.84, 4.73], [6.68, 6.07, 2.02], [1.97, 6.74, 2.03], [6.77, 9.02, 2.52], [5.51, 4.4, 4.36], [6.18, 2.44, 0.16], [1.38, 7.9, 9.25], [7.36, 10.26, 5.33]], "Ta": [[8.15, 4.92, 7.83], [10.37, 7.74, 0.36], [4.51, 5.68, 7.32], [0.43, 5.63, 6.9], [2.34, 1.02, 3.95], [0.44, 2.21, 10.02], [2.35, 3.08, 6.96], [8.99, 4.25, 0.22], [3.56, 3.72, 1.79], [3.82, 3.66, 9.85], [4.19, 6.8, 10.9], [8.08, 2.18, 5.4]]}}, "density": {"method": "The volume that VASP's r²SCAN+rVV10 gave after the learned potential's quench.", "known_error": "It was 4% from the measured density (root mean square) in 45 oxide glasses and dense films.", "g_per_cm3": 5.63}, "thermal_conductivity": {"method": "Calculated by the harmonic theory of Allen and Feldman, in r²SCAN+rVV10 without spin, by our plane-wave PAW DFT code. That relaxed the cell's atoms again at its volume, to 0.003 eV/Å, and found its force constants by perturbation theory, at 500 eV and Γ. They were interpolated to 4×4×4 wavevectors, with the long-ranged forces of the Born charges. A mode's diffusivity sums its couplings to the others by the heat flux, and we gave that sum's delta function a Gaussian's standard deviation of 1.2 meV, which is four spacings of the lower half of the modes. The modes have Bose–Einstein statistics, and the structure is frozen at every temperature. Anharmonicity, the long free paths of sound waves, any electrons' heat and a film's interfaces are left out.", "known_error": "It usually reads low, and it failed its check on films. For about 55 bulk oxide glasses at room temperature, it gave a median 0.8 of the measured value, and 0.65 to 1.1 for eight in ten. About a quarter of those were measured as diffusivities, which we multiplied by our own heat capacities. For 19 oxide and nitride films the median was 0.8 too, but that range was 0.5 to 1.6, and it predicted the changes between one laboratory's films no better than assuming none. In–Zn and In–Ga–Zn oxides read 0.45 to 0.75, and no oxide of Hf or Zr could be checked. Other temperatures are nearly unchecked, and the cold values can be much lower still, as Si₃N₄'s was at 100 K.", "at_300_k_w_per_m_k": 0.659, "along_x_y_and_z_at_300_k_w_per_m_k": [0.63, 0.654, 0.691], "by_temperature_w_per_m_k": {"100 K": 0.364, "150 K": 0.478, "200 K": 0.558, "250 K": 0.615, "300 K": 0.659, "400 K": 0.719, "500 K": 0.756, "600 K": 0.78}}, "dielectric_response": {"method": "Perturbation theory in r²SCAN+rVV10 by our DFT code, on a shifted 2×2×2 mesh, with the ions' part from the harmonic modes at Γ. One soft mode can dominate that part in a cell.", "known_error": "These weren't themselves checked against measurements. In 356 oxide cells both constants were a median 2% above those of a method in VASP, whose static constant erred by about 25% against measured oxides. That one was 1.6 to 1.8 times too high for five of nine films with much La or Zr, and only 0.4 to 0.6 of the four highest measured constants, those of Nb₂O₅, SrTa₂O₆, LaLuO₃ and a bismuth borate.", "electronic_dielectric_constant": 3.29, "static_dielectric_constant": 10.2, "mean_born_charges_e": {"Hf": 4.82, "O": -2.15, "Si": 3.78, "Ta": 5.6}}, "run_times": ["r²SCAN+rVV10 relaxation, perturbation theory with a field and Allen–Feldman sums in our DFT code (99 atoms): 596 s on 16 vCPUs (AMD EPYC)."]}